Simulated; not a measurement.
{"formula": "NbO2", "space_group": "I4_1/a", "property": "point defect", "of": {"defect": "C on O's site", "site": ["O", "16f", 0.0127, 0.3743, 0.9899]}, "method": {"name": "HSE06 supercell at one k-point, with the atoms relaxed from where r²SCAN left them after a search in PBEsol, and corrected for its size, with r²SCAN's changes of energy in a larger supercell of 192 atoms", "program": "VASP 6.6.1, with our DFT code for the band gap and the permittivities, and pydefect 0.10.1 for the correction", "known_error": "Only two deep acceptors' levels were checked, which were 0.06 and 0.13 eV deeper than measured; those tests had no larger supercell and no relaxation in the hybrid."}, "notes": ["Only the nearest neighbours are listed, so longer bonds may be left out. An element's sites are numbered in the order in which the structure lists them."], "caution": "Some of these results are doubtful; see the notes after them.", "values": {"host_band_gap_eV": 1.49, "stable_charges": [0, -1, -2], "further_charges_may_be_stable": true, "transition_levels": [{"charges": "0/-1", "above_valence_band_eV": 0.93, "below_conduction_band_eV": 0.56}, {"charges": "-1/-2", "above_valence_band_eV": 1.02, "below_conduction_band_eV": 0.47}], "capture_of_a_carrier": {"charge_before": -1, "captures": "hole", "zero_phonon_line_eV": 0.93, "relaxation_energy_eV": 0.57, "mean_phonon_energy_meV": 62, "huang_rhys_factor": 9.1, "classical_barrier_to_nonradiative_capture_eV": 0.06, "emission_peak_if_radiative_eV": null, "emission_width_at_300_K_eV": null}}, "structure": {"origin_choice": 2, "cell": {"a": 13.728, "c": 5.99}, "sites": [["Nb", "16f", 0.114, 0.1245, 0.4736], ["Nb", "16f", 0.1251, 0.3845, 0.2205], ["O", "16f", 0.0127, 0.3743, 0.9899], ["O", "16f", 0.0258, 0.3757, 0.5031], ["O", "16f", 0.125, 0.0129, 0.2573], ["O", "16f", 0.125, 0.0239, 0.7486]], "relaxed_in": "r²SCAN", "starting_structure": "a measured one from the Crystallography Open Database"}, "ground_state": {"method": "r²SCAN", "program": "our DFT code", "energy_above_hull_meV_per_atom": 0, "magnetic_order": "none"}, "notes_on_the_results": {"notes": ["The perfect crystal gains by a distortion that a defect or a carrier set off in another calculation, so it is probably unstable at 0 K, and these numbers are for the undistorted form.", "Charges from 0 to −2 were calculated, in a supercell of 96 atoms whose images lie 10.2 Å apart. There, at one mean-value k-point, away from Γ, VASP relaxed 56 defect structures with PBEsol, and then, with r²SCAN, the best at each charge that the defect held. A relaxation stops, often at its first step in the second functional, once it is predicted to gain under 4 meV more in the first or 8 meV in the second, and that gain is counted. One that runs out of steps may have up to 50 meV left. The size correction (after Kumagai and Oba) uses a static permittivity of 22 to 35 by axis. Each of three sites of O had its own search through the charges. The numbers here are for the site O1, on which the defect costs least in r²SCAN, to within 0.05 eV, at a charge of 0. Of the four sites that O has, only three were calculated.", "VASP then relaxed the perfect cell and three of the defect's structures in HSE06, on the same lattice. The perfect cell's atoms moved by up to 0.02 Å, which gained 0.09 eV, and the defect's structures were given the same moves beforehand. The valence-band top is the perfect cell's highest level, moved by r²SCAN's step from its k-point to the true top. The gap of 1.49 eV is HSE06's by our DFT code on r²SCAN's structure, less the 0.01 eV by which relaxing narrowed it at the cell's k-point.", "With r²SCAN, VASP also relaxed the states that are stable or nearly so in a larger supercell, of 192 atoms whose images lie 13.2 Å apart, and corrected them likewise. That changed their energies by −0.01 eV at 0, −0.07 eV at −1 and −0.06 eV at −2. HSE06 wasn't run in that cell, and its energies at those charges are given the same changes.", "As the Fermi level rises through the gap, the defect's charge goes from 0 to −1, then −2. (0/−1) lies 0.93 eV above the valence-band top and 0.56 eV below the conduction-band bottom. (−1/−2) lies 1.02 eV above the valence-band top and 0.47 eV below the conduction-band bottom. No positive state was found to be stable in the gap.", "Counting from the valence-band top, the study from r²SCAN's energies, in HSE06's gap of 1.50 eV on r²SCAN's structure, has (0/−1) at 0.97 eV; (−1/−2) at 1.06 eV.", "At a charge of −2, it has 3 Nb at 1.91 to 2.07 Å, where O had 3 Nb at 2.01 to 2.06 Å, and lies 0.3 Å off the site. At a charge of −1, with one unpaired electron and 73% of the atoms' spin on three Nb, it has 3 Nb at 1.95 to 2.05 Å, where O had 3 Nb at 2.01 to 2.06 Å. At a charge of 0, it has 3 Nb at 1.94 to 2.16 Å, where O had 3 Nb at 2.01 to 2.06 Å.", "The defect's own relaxation in HSE06 gained 0.07 eV at 0, 0.22 eV at −1 and 0.22 eV at −2.", "At a charge of −1 the defect can capture a hole from the valence-band top, which frees 0.93 eV. The atoms then move, by 2.4 amu^½ Å in mass-weighted distance, and give 0.57 eV to phonons, so the emission peaks at 0.37 eV. Of that relaxation, 0.13 eV is the correction for the cell's size, mostly for the ions' polarisation beyond it. The motion and its forces are only those within the cell. By the forces that set off that motion, the phonons' mean energy is 62 meV, and so the Huang–Rhys factor is 9.1. That makes the band 0.44 eV wide at half its height in the cold, and 0.48 eV at 300 K. The two states' parabolas cross 0.06 eV up, which is the classical barrier to capture without light. Any error in HSE06's gap passes into these energies. Stiff modes rule the phonons' mean energy, so the Huang–Rhys factor is a lower bound. By these energies so much of what the capture frees goes to phonons that it would hardly give light, so its peak and width are only for information. In our one test, HSE06 put the emission of C in GaN 0.6 eV too low.", "No run was made at a positive charge, since the search stops where PBEsol shows no level of the defect's own for more holes, so such a state isn't ruled out. Not every starting structure settled in the search for a distortion that traps a hole at a charge of −2, so a lower state at a charge of −1 may have been missed.", "The levels on the other sites are only for information, and are from r²SCAN's energies in the first supercell, counted from HSE06's valence-band top. On O3 it costs 0.09 eV more in mid-gap, and has (0/−2) at 1.06 eV. On O4 it costs 0.12 eV more in mid-gap, and has (0/−2) unsettled at 1.22 eV. So a lower state on another site may have been missed.", "The charge −1 is stable by only 0.04 eV, which is within this method's error, so it may not be stable at all.", "Another form of this crystal is 3 meV per atom lower, so this one may be unstable to a distortion that this supercell can't hold.", "The remaining notes are on the crystal's structure and ground state.", "At its size, the gap in r²SCAN is typically 20 to 40% too narrow, by our tests, and can be under half the real one."]}, "run_times": {"this_property": ["Our DFT code, r²SCAN single point (48 atoms, 24 k-points): 17 s on 4 vCPUs (AMD EPYC).", "Our DFT code, HSE06 single point with band energies, 2 runs (48 atoms, 24 k-points): 2.1 min (bands at 1 k-point) and 3.0 min (bands at 2 k-points) on 32 vCPUs (AMD EPYC).", "Our DFT code, r²SCAN single point with band energies (48 atoms, 45 k-points, bands at 4 k-points): 8 s on 16 vCPUs (AMD EPYC).", "Our DFT code, r²SCAN DFPT Γ-point phonons, permittivity and Born charges with their ground state (48 atoms, 81 k-points, 81-point k-mesh for the density and further k-points of its own for the field's response): 5.2 min on 16 vCPUs (AMD EPYC 9R45).", "pydefect, finite-size charge corrections, 25 runs: 2 to 6 s each on 4 vCPUs, summing to 69 s.", "Its runs, timed or not, include those on the perfect crystal, and the semilocal search for the defect's structures."]}}